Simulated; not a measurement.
{"step": "SiCl3F* → SiCl2F* + Cl*", "face": "CsCl-type RuSi(110)", "about": "Part of a network of reactions for the thermal atomic layer deposition of RuSi on itself. The slab was cut from the crystal at rev-vdW-DF2's lattice (a = 2.931 Å), and is 6.3 Å thick, with its lowest 50% of atoms held and Ru and Si outermost. In rev-vdW-DF2 it had the lowest surface energy of 8 endings of 5 low-index faces that aren't polar, each in its smallest cell, at chemical potentials midway between those of the film's equilibria with its two neighbouring solids. In rev-vdW-DF2's tests of this slab with Cl, CO and an adatom, a finer k-mesh than the energies' moved an energy of adsorption by up to 0.03 eV (1.5%), a wider cell (where the site was the same) by 0.02 eV (1.1%), and more held layers by 0.04 eV (2.2%), where the percentages are of those energies' mean size. The film is taken to be this form of the crystal, though it may grow in another, or be amorphous.", "method": "Plane-wave PAW DFT in our DFT code. rev-vdW-DF2 made the structures and vibrations, from starts that learned potentials proposed, and r²SCAN+rVV10, optB88-vdW and RPBE are single points on those structures. optB88-vdW is close kin to rev-vdW-DF2, so their agreement shows little, and RPBE has no dispersion, so it binds large fragments too weakly. A star marks what is adsorbed. Each fragment is alone in its cell on a clean face, where a film that grows is crowded and rough. Energies are electronic, with no zero-point energy unless they say so. The slab is Ru32Si32, with its lowest 32 atoms held, in a cell of 0.97 nm² by 25 Å, with a dipole correction. Its k-mesh is 2×2 shifted for structures and 3×3 for energies, which are extrapolated from a Gaussian smearing of 0.2 eV. Each energy had a search for lower electronic states. rev-vdW-DF2's also tested for a magnet, and the other methods have spin only where it found one. Wavenumbers are with the slab held still, so by the reduced mass the stretch of a bond to one of its atoms is too low, by up to about half where that atom is much the lighter. Reactants and products are each at their lowest found, and apart, from runs that aren't among those timed here. For a metal complex that any cycle doses, a whole silane, H2, O2, O3 and N2O, that is only among the forms in which it lands from the gas. Free molecules and solids were relaxed in rev-vdW-DF2 too, in cells and meshes of their own, and each method has one cutoff for them and the slab. Atoms count as bonded within 1.22 times the sum of their covalent radii plus 0.1 Å, and hollows of different stacking aren't told apart.", "search": "The learned potential PET-MAD began 18 scans and 40 guesses with the bonds half made, and refined the lowest, which it also tried at 24 other places. Another learned potential climbed from 32 copies of the lowest tops. DFT tried 4 of the lowest paths, and a lower one may exist. Moves between sites and conformers are taken to be faster than the step. One calculator jumped between all these structures, which is the likely cause of any warning on its trajectory's energy.", "known_errors": ["Against 15 barriers of small molecules on Ru, Rh, Ir and NiAl, derived from measurements (three are those of functionals that match molecular beams, one of them RPBE), the mean absolute error was 0.41 eV (46% of the mean size) in rev-vdW-DF2, 0.50 (55%) in r²SCAN+rVV10, 0.35 (39%) in optB88-vdW and 0.16 (18%) in RPBE. On average rev-vdW-DF2 put the 7 from the gas 0.56 eV (77%) too low, the 5 splittings on the surface 0.29 eV (31%) too low and the 3 recombinations 0.28 eV (22%) too high. In rev-vdW-DF2, 29 differences between them of over 0.2 eV (0.87 on average) were 58% off, and 86% had the right sign. So rev-vdW-DF2 missed our pass mark (0.2 eV and 25%, with differences under 50% off and 85% right in sign). RPBE met it. Trends between faces are barely tested. No measured case had a halogen, a precursor or a large ligand, or was on Mo or a silicide.", "A random 162 steps were searched again on PET-MAD alone, about three times as hard and from another seed. In rev-vdW-DF2 its top was over 0.1 eV lower (about 14% of a typical barrier) in 24, and that much higher in 11. Only 10 of the lower ones were converged saddles that lead to the products, and those were at most 0.5 eV lower.", "As a test of the program alone, VASP made r²SCAN+rVV10 single points on the same structures for 1099 steps of smaller fragments without spin. Its barriers differed from our DFT code's by a mean 0.004 eV (0.6% of their mean size), and by at most 0.03."], "outcome": "The top is a saddle that was converged on DFT's forces, with a negative curvature along its mode. DFT relaxations from its two sides gave the structures before and after it. Those could stop at 0.05 eV/Å, so either may be a shelf and no true minimum. It's the highest point of a path of several stages, not all of which DFT followed.", "top_above_the_reactants_eV": {"rev-vdW-DF2": 0.61, "r²SCAN+rVV10": 0.65, "optB88-vdW": 0.7, "RPBE": 1.07, "range": "0.46 eV, 61% of their mean size (0.09 eV without RPBE)"}, "top_above_the_free_molecule_eV": {"rev-vdW-DF2": 0.21, "r²SCAN+rVV10": 0.17, "optB88-vdW": 0.2, "RPBE": 1.39, "range": "1.22 eV, 248% of their mean size (0.04 eV without RPBE)", "signs": "agree"}, "reaction_energy_eV": {"rev-vdW-DF2": -1.0, "r²SCAN+rVV10": -0.95, "optB88-vdW": -0.87, "RPBE": -0.53, "range": "0.47 eV, 56% of their mean size (0.13 eV without RPBE)", "signs": "agree"}, "rates": {"about": "By transition-state theory, at kT/h over the highest in free energy of the top and the two sides, with no tunnelling, diffusion or count of equivalent paths. Where two fragments meet, a constant is per site, and is to be multiplied by both coverages. The adsorbate's atoms vibrate harmonically on a rigid slab, with imaginary modes and those under 50 cm⁻¹ raised to that, which understates the entropy of what is loosely bound.", "°C": [200, 300, 400], "forward": {"rev-vdW-DF2_zero_point_change_to_the_top_eV": -0.02, "rev-vdW-DF2_prefactor_over_the_top_at_300_°C_per_s": "6.2e+11", "log10_rate_constant_per_s": {"rev-vdW-DF2": [5.6, 6.7, 7.4], "r²SCAN+rVV10": [5.1, 6.2, 7.1], "optB88-vdW": [4.6, 5.9, 6.8], "RPBE": [0.6, 2.6, 3.9], "range": [5.0, 4.1, 3.5], "range_without_RPBE": [1.0, 0.8, 0.6]}}, "backward": {"rev-vdW-DF2_zero_point_change_to_the_top_eV": 0.01, "rev-vdW-DF2_prefactor_over_the_top_at_300_°C_per_s": "1.3e+12", "log10_rate_constant_per_s": {"rev-vdW-DF2": [-5.0, -2.0, 0.1], "r²SCAN+rVV10": [-5.0, -2.1, 0.1], "optB88-vdW": [-4.7, -1.7, 0.3], "RPBE": [-5.0, -2.0, 0.1], "range": [0.3, 0.4, 0.2], "range_without_RPBE": [0.3, 0.4, 0.2]}}, "from_the_gas": {"about": "Of an ideal gas that is trapped at every collision, and then either leaves or takes this step, on 15 sites a nm².", "collisions_per_site_and_s_at_10_Pa": [6500.0, 5900.0, 5500.0], "log10_chance_per_collision": {"rev-vdW-DF2": [-6.9, -6.3, -5.9], "r²SCAN+rVV10": [-6.4, -5.9, -5.6], "optB88-vdW": [-6.8, -6.3, -5.8], "RPBE": [-19.5, -16.7, -14.7], "range": [13.1, 10.8, 9.1], "range_without_RPBE": [0.5, 0.4, 0.3]}}}, "in_rev-vdW-DF2": {"apart": {"SiCl3F*": "no bond to the slab", "Cl*": "Cl to 2 Ru", "SiCl2F*": "Si to 1 Ru; Cl to 1 Ru"}, "along_the_path": {"before": {"eV_against_the_top_on_the_structures_mesh": -0.62, "parting_Si2–Cl3_Å": 2.04, "bonded": "no bond to the slab"}, "top": {"eV_against_the_top_on_the_structures_mesh": 0.0, "parting_Si2–Cl3_Å": 2.12, "bonded": "Cl to 1 Ru (×2)"}, "after": {"eV_against_the_top_on_the_structures_mesh": -0.64, "parting_Si2–Cl3_Å": 2.91, "bonded": "Si to 1 Ru; Cl to 1 Ru and 1 Si; Cl to 1 Ru"}}, "at_the_top": {"bonds_to_the_slab_Å": {"Cl3–Ru(s)": [2.6], "Cl4–Ru(s)": [2.52]}, "own_bonds_Å": {"F1–Si2": 1.6, "Si2–Cl3": 2.12, "Si2–Cl4": 2.19, "Si2–Cl5": 2.05}, "bader_charge_e": -0.22, "bader_charges_e": {"F1": -0.84, "Si2": 2.65, "Cl3": -0.67, "Cl4": -0.64, "Cl5": -0.72}, "work_function_eV": {"clean": 5.14, "with_it": 5.13}, "d_band_centre_of_the_bonded_atoms_when_clean_eV": -1.33, "largest_move_of_a_slab_atom_Å": 0.2, "wavenumbers_cm-1": "100i 33 43 69 70 129 133 151 182 243 287 301 461 534 839", "structure_Å": "F1 0.00 0.00 4.39; Si2 -0.50 -0.45 2.94; Cl3 -1.68 1.26 2.55; Cl4 1.48 -1.21 2.38; Cl5 -1.76 -2.03 3.26; Ru(s) -1.37 0.77 0.01; Ru(s) 1.94 -1.57 -0.07"}}, "notes": ["SiCl3F* is taken as it lands from the gas, with no full bond from its Si to the slab. A form with one may be much lower, and may be the one in which it lands on another face.", "In RPBE the reactant lies above the free molecule at this structure, so that method's rates here mean little."], "run_times": ["a search for a fragment's poses with the learned potential PET-MAD (69 atoms): 298 s on 16 vCPUs (Intel Xeon).", "a search for a step's saddles with the learned potential PET-MAD (69 atoms): 1,397 s on 16 vCPUs (Intel Xeon).", "rev-vdW-DF2 search for a saddle and its ends in our DFT code, with the learned potential PET-MAD choosing the steps, 2 runs (69 atoms): 327 to 2,550 s each on 16 vCPUs (AMD EPYC).", "rev-vdW-DF2 relaxation of a slab in our DFT code (64 atoms): 22 s on 16 vCPUs (AMD EPYC).", "rev-vdW-DF2 single point on a slab in our DFT code, with a search for lower electronic states, 3 runs (64 to 69 atoms): 13 to 365 s each on 16 vCPUs (AMD EPYC, Intel Xeon).", "r²SCAN+rVV10 single point on a slab in our DFT code, with a search for lower electronic states, 2 runs (64 to 69 atoms): 79 to 127 s each on 16 vCPUs (AMD EPYC, Intel Xeon).", "optB88-vdW single point on a slab in our DFT code, with a search for lower electronic states, 2 runs (64 to 69 atoms): 22 to 70 s each on 16 vCPUs (AMD EPYC).", "RPBE single point on a slab in our DFT code, with a search for lower electronic states, 2 runs (64 to 69 atoms): 19 to 34 s each on 16 vCPUs (AMD EPYC, Intel Xeon).", "searches for saddles and their ends with a learned potential, and not DFT (69 atoms): 20 s on one shared H100.", "rev-vdW-DF2 force constants of an adsorbate by finite differences in our DFT code (69 atoms): 644 s on 16 vCPUs (Intel Xeon)."]}